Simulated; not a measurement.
{"formula": "Ba2PdGa3Ge4", "space_group": "P-4m2", "property": "electric field gradients and quadrupole couplings", "method": {"name": "r²SCAN", "program": "our DFT code", "known_error": "In our tests on 74 crystals, 83 quadrupole couplings of various elements lay typically 10% from the measured ones, and within 25% four times in five, though small ones can be far off."}, "notes": ["The gradients are for atoms at rest. Vzz is the tensor's principal value of largest size. A coupling is the size of eQVzz/h, for the isotope's tabulated quadrupole moment Q (Stone, IAEA, INDC(NDS)-0833, 2021). A site's number counts its element's sites in the structure's order.", "The gradient at Pd is what is left of large parts that cancel. In our repeats of gradients over 0.3 × 10²¹ V/m² that passed our other checks, our DFT code's and VASP's sizes differed by over a quarter at 3 of 36 sites of Pd and 12 of 55 of Pt."], "caution": "Some of these results are doubtful; see the notes after them.", "structure": {"cell": {"a": 4.628, "c": 10.398}, "sites": [["Ba", "2g", 0, 0.5, 0.2473], ["Pd", "1a", 0, 0, 0], ["Ga", "1b", 0.5, 0.5, 0], ["Ga", "2g", 0, 0.5, 0.6259], ["Ge", "1c", 0.5, 0.5, 0.5], ["Ge", "1d", 0, 0, 0.5], ["Ge", "2g", 0, 0.5, 0.8776]], "relaxed_in": "r²SCAN", "starting_structure": "a calculated one from the Alexandria database"}, "values": {"sites": {"Ba": {"Vzz_1e21_V_per_m2": -3.38, "asymmetry": 0.46, "isotope": "137Ba", "quadrupole_coupling_size_MHz": 19.3, "highest_NQR_line_MHz": 9.96}, "Pd": {"Vzz_1e21_V_per_m2": -2.52, "asymmetry": 0.0, "isotope": "105Pd", "quadrupole_coupling_size_MHz": 40.2, "highest_NQR_line_MHz": 12.1}, "Ga1": {"Vzz_1e21_V_per_m2": -4.5, "asymmetry": 0.0, "Vzz_axis": "along c", "isotope": "69Ga", "quadrupole_coupling_size_MHz": 18.6, "highest_NQR_line_MHz": 9.3}, "Ga2": {"Vzz_1e21_V_per_m2": -1.46, "asymmetry": 0.65, "Vzz_axis": "along c (towards a neighbouring Ge)", "isotope": "69Ga", "quadrupole_coupling_size_MHz": 6.02, "highest_NQR_line_MHz": 3.21}, "Ge1": {"Vzz_1e21_V_per_m2": -9.29, "asymmetry": 0.0, "isotope": "73Ge", "quadrupole_coupling_size_MHz": 44.0, "highest_NQR_line_MHz": 7.34}, "Ge2": {"Vzz_1e21_V_per_m2": -11.2, "asymmetry": 0.0, "isotope": "73Ge", "quadrupole_coupling_size_MHz": 52.8, "highest_NQR_line_MHz": 8.81}, "Ge3": {"Vzz_1e21_V_per_m2": -8.53, "asymmetry": 0.0, "isotope": "73Ge", "quadrupole_coupling_size_MHz": 40.4, "highest_NQR_line_MHz": 6.74}}}, "ground_state": {"method": "r²SCAN", "program": "our DFT code", "energy_above_hull_meV_per_atom": 93, "magnetic_order": "none"}, "notes_on_the_results": {"notes": ["By Löwdin's projections, Ga1's p orbital along the axis of Vzz holds 0.70 electrons, and the two across it 0.64 each on average; Ga2's p orbital along the axis of Vzz holds 0.70 electrons, and the two across it 0.68 each on average. These counts move charge from anions to cations, so they compare only between sites with like neighbours, and to about 0.03 electron. In our tests an imbalance of under 0.2 electron followed the gradient poorly.", "At Ba, Pd, Ge1, Ge2 and Ge3, a coarser mesh of k-points may change the gradient by up to a quarter, or by 0.04 × 10²¹ V/m² where it is small."]}, "run_times": {"this_property": ["Our DFT code, r²SCAN single point with electric field gradients (10 atoms, 1,800 k-points): 30 s on 16 vCPUs (AMD EPYC).", "Our DFT code, r²SCAN single point with electric field gradients (10 atoms, 800 k-points): 49 s on 4 vCPUs (AMD EPYC).", "Our DFT code, r²SCAN single point (10 atoms, 384 k-points): 45 s on 4 vCPUs (AMD EPYC).", "Together these used 14 vCPU-minutes."]}}